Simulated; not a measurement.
{"formula": "LiHf(CO3)(PO4)", "space_group": "Pmn2_1", "property": "relaxed structure and formation energy", "method": {"name": "r²SCAN", "program": "dft", "known_error": "On oxides and halides in our tests, it missed measured formation enthalpies by 0.07 eV per atom and volumes by 1% on average. Its competing phases and elements may have used any of our builds. Put on one zero, their energies agreed within 0.13 meV per atom in nine of ten, but about one magnetic run in fifty ended in another state."}, "notes": ["A learned potential took the relaxation's first steps, and DFT finished it. No distortion of lower symmetry was looked for, except any that an order of spins or orbitals brings, so the crystal may be unstable against one.", "The values with spin–orbit coupling rest on a further run, with no atom moved. All the others leave it out.", "The hull is built from a list of measured and predicted phases of these elements, in the same method. Most of those were relaxed by a learned potential and then loosely by DFT, which in a few left the potential's cell as it was.", "In our tests the cohesive energies of 22 transition metals missed by 0.4 eV per atom on average, and a compound carries its elements' errors in proportion.", "A label such as O1 counts that element's sites, in the structure's order.", "The gap in r²SCAN is typically 20 to 30% too narrow, by our tests."], "caution": "Some of these results are doubtful; see the notes after them.", "structure": {"cell": {"a": 5.62, "b": 9.844, "c": 6.587}, "sites": [["Li", "2a", 0, 0.0948, 0], ["Hf", "2a", 0, 0.6539, 0.4175], ["C", "2a", 0, 0.9121, 0.3491], ["P", "2a", 0, 0.5629, 0.9164], ["O", "2a", 0, 0.0232, 0.2647], ["O", "2a", 0, 0.6515, 0.1051], ["O", "2a", 0, 0.6528, 0.7277], ["O", "4b", 0.1944, 0.843, 0.3963], ["O", "4b", 0.2197, 0.4704, 0.9156]], "relaxed_in": "r²SCAN", "before_relaxation": {"source": "a calculated one from the Alexandria database", "space_group": "Pmn2_1", "cell": {"a": 5.671, "b": 9.945, "c": 6.621}, "sites": [["Li", "2a", 0, 0.098, 0], ["Hf", "2a", 0, 0.653, 0.4116], ["C", "2a", 0, 0.9109, 0.3473], ["P", "2a", 0, 0.5612, 0.9108], ["O", "2a", 0, 0.0231, 0.2659], ["O", "2a", 0, 0.6496, 0.0999], ["O", "2a", 0, 0.6507, 0.7215], ["O", "4b", 0.1943, 0.8409, 0.3928], ["O", "4b", 0.2194, 0.4689, 0.9102]]}}, "values": {"formation_energy_eV_per_atom": -2.528, "energy_above_hull_meV_per_atom": 56, "cohesive_energy_eV_per_atom": 6.06, "band_gap_eV": 5.75, "gap_is_direct": false, "least_direct_gap_eV": 5.77, "density_g_per_cm3": 3.1, "volume_Å3_per_atom": 16.56, "magnetic_order": "none", "formation_energy_with_spin_orbit_eV_per_atom": -2.527, "band_gap_with_spin_orbit_eV": 5.67, "least_direct_gap_with_spin_orbit_eV": 5.67, "dimensions_of_bonding": 3, "is_polar": true, "nearest_neighbours_Å": {"C–O": 1.23, "P–O": 1.52, "Li–O": 1.88, "Hf–O": 1.99}, "neighbours": {"Li": "3 O (1 at 1.88 and 2 at 1.95 Å) [LiO₃ trigonal plane]", "Hf": "6 O at 1.99 to 2.16 Å [HfO₆ octahedron, angles 61 to 104°]", "C": "3 O (1 at 1.23 and 2 at 1.32 Å)", "P": "4 O (1 at 1.52 and 3 at 1.53 Å)", "O1": "1 C at 1.23 Å and 1 Li at 1.88 Å", "O2, O3 and O5": "1 P at 1.52 to 1.53 Å and 1 Hf at 1.99 to 2.06 Å (P–O–Hf 145 to 178°)", "O4": "1 C at 1.32 Å, 1 Li at 1.95 Å and 1 Hf at 2.16 Å"}, "shortest_distances_of_other_pairs_Å": {"Li–Hf": 3.78}, "lowest_mixture_of_other_formulas": [{"formula": "LiHf2(PO4)3", "space_group": "P2_1/c", "share_of_atoms": 0.545, "formation_energy_eV_per_atom": -2.975, "structure_is_by_analogy": true}, {"formula": "CO2", "space_group": "Pa-3", "share_of_atoms": 0.182, "formation_energy_eV_per_atom": -1.365, "structure_is_from": "the Materials Project"}, {"formula": "Li2CO3", "space_group": "C2/c", "share_of_atoms": 0.182, "formation_energy_eV_per_atom": -2.024, "structure_is_from": "the Materials Project"}, {"formula": "HfO2", "space_group": "P2_1/c", "share_of_atoms": 0.091, "formation_energy_eV_per_atom": -3.802, "structure_is_from": "the Materials Project"}], "energy_above_that_mixture_meV_per_atom": 56}, "notes_on_the_results": {"notes": ["Through its 3 O, Li shares corners with 2 Hf and 3 C. Through its 6 O, Hf shares an edge with 1 C, and corners with 2 Li and 4 P. Through its 3 O, C shares an edge with 1 Hf, and corners with 3 Li. Through its 4 O, P shares corners with 4 Hf.", "The formation energy is relative to bcc Li, hcp Hf, graphite, black P (measured enthalpies usually start from red P or else from white P, which lies higher) and O₂ molecules.", "Another structure of this formula, one from the Materials Project in space group P2_1, is level with the crystal, and has nearly the same volume.", "No moments survive from a start with parallel spins.", "The band gap is indirect, from Γ to the zone-boundary point k = (0.5, 0, 0.5). The least direct gap lies at a point near k = (0, 0.33, 0). Here k is in the reciprocal axes of the conventional cell."]}, "run_times": {"relaxation_and_ground_state": ["The learned potential PET-MAD, first guess at the structure, which DFT may not use (22 atoms): 12 s on 4 vCPUs (Intel Xeon).", "r²SCAN single point, 2 runs (22 atoms): 11 s (18 k-points) and 34 s (24 k-points, spin-polarised) on 4 vCPUs (Intel Xeon).", "r²SCAN single point (22 atoms, 120 k-points): 9 s on 16 vCPUs (Intel Xeon).", "r²SCAN relaxation (22 atoms, 24 k-points, 8 steps): 27 s on 4 vCPUs (Intel Xeon).", "r²SCAN single point with band energies, 2 runs (22 atoms, 24 k-points): 17 s (bands at 27 k-points) and 18 s (bands at 67 k-points) on 16 vCPUs.", "r²SCAN+SOC single point with band energies (22 atoms, 18 k-points, bands at 12 k-points): 28 s on 16 vCPUs (Intel Xeon).", "Together these used 25 vCPU-minutes."]}}